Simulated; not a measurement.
{"formula": "CuAlSnSe4", "space_group": "I-4", "property": "point defect", "of": {"defect": "N on Se's site"}, "method": {"name": "DD-RSH-CAM supercell at one k-point, with the atoms held where r²SCAN+rVV10 left them after a search in PBEsol, and corrected for its size", "program": "VASP 6.6.1, with our DFT code for the band gap and the permittivities, and pydefect 0.10.1 for the correction", "known_error": "Four deep acceptors' levels were 0.4 to 1.2 eV deeper than measured."}, "notes": ["Charges from +1 to −1 were calculated, in a supercell of 56 atoms whose images lie 11.1 Å apart. There, at one mean-value k-point, away from Γ, VASP relaxed eight defect structures with PBEsol, and then, with r²SCAN+rVV10, the best at each charge that the defect held. A relaxation stops, often at its first step in the second functional, once it is predicted to gain under 4 meV more in the first or 8 meV in the second, and that gain is counted. One that runs out of steps may have up to 50 meV left. The size correction (after Kumagai and Oba) uses a static permittivity of 10.0 to 11.6 by axis.", "Only the nearest neighbours are listed, so longer bonds may be left out.", "The remaining notes are on the crystal's structure and ground state.", "r²SCAN+rVV10 puts Cu's and Ag's filled d levels too high, so such a compound's gap is typically 0.6 to 1.1 eV too narrow, and can close."], "caution": "Some of these results are doubtful; see the notes after them.", "structure": {"cell": {"a": 5.561, "c": 11.12}, "sites": [["Cu", "2a", 0, 0, 0], ["Al", "2b", 0, 0, 0.5], ["Sn", "2c", 0, 0.5, 0.25], ["Se", "8g", 0.2257, 0.2719, 0.6244]], "relaxed_in": "r²SCAN+rVV10", "starting_structure": "a calculated one from the Materials Project"}, "values": {"host_band_gap_eV": 1.98, "stable_charges": [0, -1], "further_charges_may_be_stable": true, "transition_levels": [{"charges": "0/-1", "above_valence_band_eV": 1.5, "below_conduction_band_eV": 0.48}]}, "ground_state": {"method": "r²SCAN+rVV10", "program": "our DFT code", "energy_above_hull_meV_per_atom": 11, "magnetic_order": "none"}, "notes_on_the_results": {"notes": ["VASP then ran DD-RSH-CAM on three of the defect's structures and on the perfect cell, with the atoms held. Those are the states that were stable in r²SCAN or might become so, and the hybrid hasn't tested any other charge. The valence-band top is the perfect cell's highest level, moved by r²SCAN's step from its k-point to the true top, and the gap of 2.0 eV is DD-RSH-CAM's by our DFT code. These values leave out spin–orbit coupling, which narrows the ground state's gap by 0.04 eV. DD-RSH-CAM's share of exact exchange falls from 100% at short range to 12% at long range, which is the inverse of the crystal's electronic permittivity, and is half way between at 0.4 Å. In our tests DD-RSH-CAM gives Cu₂O its measured gap, but makes those of CuCl, CuBr and CuI 0.5 to 0.8 eV too wide.", "As the Fermi level rises through the gap, the defect's charge goes from 0 to −1. (0/−1) lies 1.50 eV above the valence-band top and 0.48 eV below the conduction-band bottom. No positive state was found to be stable in the gap (but no starting structure put a second hole into the first one's distortion).", "Counting from the valence-band top, the study from r²SCAN+rVV10's energies, in HSE06's gap of 1.6 eV, has (0/−1) at 0.58 eV. That puts (0/−1) 1.01 eV below HSE06's conduction-band bottom. That study's energy at a charge of 0 isn't plain r²SCAN's, whose self-interaction tends to spread a carrier. The trapped hole's energy is taken from its orbital, as calculated in the same structure without that carrier.", "At a charge of −1, it has 1 Al at 1.80 Å, 1 Cu at 1.93 Å and 1 Sn at 2.00 Å, where Se had 1 Al at 2.40 Å, 1 Cu at 2.42 Å and 1 Sn at 2.56 Å, and lies 0.5 Å off the site. At a charge of 0, with one unpaired electron and 88% of the atoms' spin on one Cu, it has 1 Al at 1.83 Å, 1 Cu at 1.88 Å and 1 Sn at 2.05 Å, where Se had 1 Al at 2.40 Å, 1 Cu at 2.42 Å and 1 Sn at 2.56 Å, and lies 0.7 Å off the site.", "At a charge of −1, DD-RSH-CAM leaves a force of 0.8 eV/Å, net of any in the perfect cell, on an atom, so that state might gain up to some tenths of an eV by relaxing. With self-interaction taken out, the study in r²SCAN traps a hole 0.58 eV from the valence-band top, at a charge of 0. Methods can differ by half an eV or more on such a carrier, even on one structure."]}, "run_times": {"this_property": ["Our DFT code, r²SCAN DFPT permittivity and Born charges with their ground state (7 atoms, 128 k-points, 432-point k-mesh for the density and further k-points of its own for the field's response): 56 s on 16 vCPUs (AMD EPYC).", "Our DFT code, RPA@r²SCAN dielectric matrix at one q-point with its ground state (7 atoms, 4 k-points, 717 empty bands, 150 eV screening cutoff): 18 s on 16 vCPUs (Intel Xeon).", "Our DFT code, DD-RSH-CAM single point (7 atoms, 5×5×5 k-mesh): 1.7 min on 16 vCPUs (Intel Xeon).", "Our DFT code, DD-RSH-CAM's screened stand-in single point with band energies (7 atoms, 5×5×5 k-mesh, bands at 2 k-points): 1.9 min on 16 vCPUs (Intel Xeon).", "Our DFT code, r²SCAN single point, 2 runs (7 atoms): 9 s (4×4×4 k-mesh) and 14 s (245 k-points) on 4 vCPUs (AMD EPYC).", "Our DFT code, r²SCAN single point with band energies, 2 runs (7 atoms, 128 k-points): 9 s (bands at 3 k-points) and 23 s (bands at 126 k-points) on 4 vCPUs (AMD EPYC).", "Our DFT code, HSE06 single point with band energies (7 atoms, 5×5×5 k-mesh, bands at 2 k-points): 74 s on 16 vCPUs (Intel Xeon).", "Our DFT code, r²SCAN single point with band energies (7 atoms, 128 k-points, bands at 4 k-points): 13 s on 4 vCPUs (Intel Xeon).", "Our DFT code, r²SCAN DFPT Γ-point phonons, permittivity and Born charges with their ground state (7 atoms, 128 k-points, 432-point k-mesh for the density and further k-points of its own for the field's response): 2.2 min on 16 vCPUs (Intel Xeon).", "pydefect, finite-size charge corrections, 12 runs: 1 to 2 s each on 4 vCPUs (AMD EPYC), summing to 23 s.", "Its runs, timed or not, include those on the perfect crystal, and the semilocal search for the defect's structures."]}}